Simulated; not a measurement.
{"material": "amorphous Sb₂₅As₅Te₄₅S₂₅", "nominal_atomic_percent": {"As": 5.0, "S": 25.0, "Sb": 25.0, "Te": 45.0}, "how_its_cells_were_made": "A learned potential (a NEP) cooled 6 melts of about 100 atoms (starting temperature 1200 K) at 0.7 K/ps, under 0.3 GPa, and another, PET-MAD, annealed them. VASP, in r²SCAN+rVV10 without spin, then relaxed each glass's atoms and volume at 0 K. The melts were cooled under a load, which was chosen to bring six trial glasses near their measured densities. So fast a quench leaves more disorder than a real glass has, and the composition may really crystallise or unmix.", "cell": "Number 1 of 6. One cell's values scatter about the glass's.", "atoms_in_the_cell": {"As": 5, "S": 25, "Sb": 25, "Te": 45}, "structure": {"method": "A learned potential's quench, last relaxed in r²SCAN+rVV10 by our DFT code.", "cubic_cell_side_angstrom": 14.744, "positions_angstrom": {"As": [[11.9, 6.91, 7.27], [4.05, 2.23, 7.27], [0.32, 12.22, 9.73], [4.89, 0.46, 8.85], [2.9, 14.55, 10.23]], "S": [[1.32, 7.52, 13.19], [11.34, 11.58, 1.73], [2.1, 13.12, 8.61], [4.93, 10.26, 13.39], [2.49, 7.24, 4.38], [5.35, 1.38, 5.58], [14.15, 11.35, 7.84], [12.72, 7.31, 14.44], [3.84, 7.85, 10.36], [9.48, 0.93, 5.02], [12.72, 14.05, 5.7], [3.24, 3.97, 4.52], [4.96, 2.72, 1.84], [12.42, 8.18, 9.05], [10.13, 6.93, 11.67], [0.43, 6.69, 9.43], [10.31, 6.86, 2.29], [1.22, 10.35, 10.64], [1.62, 5.16, 1.49], [4.17, 13.06, 11.4], [7.27, 9.2, 11.1], [6.66, 5.72, 10.68], [2.3, 9.15, 7.43], [8.94, 7.08, 8.33], [12.62, 2.84, 4.87]], "Sb": [[3.42, 10.16, 9.37], [4.78, 5.66, 3.58], [12.62, 9.54, 2.24], [13.88, 6.89, 12.24], [13.04, 12.73, 0.23], [14.74, 4.15, 9.29], [1.01, 7.39, 2.44], [2.35, 5.36, 13.91], [6.43, 7.7, 9.29], [6.44, 11.59, 0.25], [10.87, 5.76, 0.16], [11.51, 1.36, 6.49], [10.21, 8.78, 9.98], [10.72, 2.92, 3.34], [3.69, 1.71, 3.71], [2.73, 6.36, 8.57], [5.73, 1.09, 0.07], [9.1, 4.98, 9.67], [12.25, 12.9, 7.84], [7.85, 7.4, 12.67], [4.05, 9.19, 5.58], [2.61, 12.17, 13.15], [3.76, 8.9, 0.34], [10.24, 13.55, 3.82], [8.03, 7.82, 1.88]], "Te": [[14.44, 4.01, 12.44], [1.54, 11.62, 2.51], [11.87, 4.5, 8.43], [7.79, 13.7, 2.29], [11.82, 10.07, 12.26], [9.08, 4.97, 5.22], [2.64, 12.51, 4.97], [13.56, 6.15, 3.77], [3.94, 13.34, 0.74], [12.72, 4.04, 1.4], [11.3, 12.49, 11.2], [8.8, 0.15, 8.59], [2.77, 4.02, 10.28], [8.1, 1.56, 11.02], [1.54, 1.52, 6.72], [9.38, 1.84, 0.3], [5.2, 13.11, 3.81], [10.13, 11.12, 7.04], [7.22, 3.98, 3.4], [6.26, 10.48, 7.28], [5.36, 9.75, 2.5], [11.71, 0.46, 2.01], [7.21, 13.48, 12.76], [14.61, 10.41, 0.04], [14.45, 13.92, 2.39], [0.56, 14.26, 12.92], [5.93, 13.15, 6.51], [14.31, 7.23, 6.26], [8.78, 9.6, 14.48], [3.73, 2.05, 13.02], [4.96, 6.47, 14.43], [8.8, 12.31, 9.54], [0.76, 4.22, 6.57], [12.04, 2.72, 13.24], [7.4, 3.25, 13.64], [1.58, 1.4, 14.65], [8.4, 9.76, 3.87], [10.96, 9.22, 4.86], [11.68, 1.74, 10.53], [14.05, 1.13, 9.31], [9.78, 14.11, 13.45], [5.64, 2.63, 10.14], [5.65, 6.83, 6.01], [8.09, 3.47, 7.37], [14.53, 10.25, 4.23]]}}, "density": {"method": "The volume that VASP's r²SCAN+rVV10 gave after the learned potential's quench.", "known_error": "It was about 4% under the measured density in 32 chalcogenide glasses and films.", "g_per_cm3": 5.16}, "thermal_conductivity": {"method": "Calculated by the harmonic theory of Allen and Feldman, in r²SCAN+rVV10 without spin, by our plane-wave PAW DFT code. That relaxed the cell's atoms again at its volume, to 0.003 eV/Å, and found its force constants by perturbation theory, at 300 eV and Γ. They were interpolated to 4×4×4 wavevectors. The long-ranged forces of the Born charges are left out in this cell, where the filled and empty levels at that k-point, which may be a defect's, lie within 0.5 eV, and the levels there are smeared by 0.05 eV. A mode's diffusivity sums its couplings to the others by the heat flux, and we gave that sum's delta function a Gaussian's standard deviation of 0.33 meV, which is four spacings of the lower half of the modes. The modes have Bose–Einstein statistics, and the structure is frozen at every temperature. Anharmonicity, the long free paths of sound waves, any electrons' heat and a film's interfaces are left out.", "known_error": "It usually reads low, and it failed its check on changes. For about 35 chalcogenide glasses and films at room temperature, it gave a median of about 0.75 of the measured value, and 0.6 to 1.15 for eight in ten. Most bulk selenides read about 0.7, as did Ge₂Sb₂Te₅, the best-measured film, while one laboratory's films and two Te-rich glasses mostly read high. It followed the changes among bulk Ge–Ga–Se glasses, but among like tellurides it did worse than assuming none. Other temperatures are unchecked, and many such glasses soften or crystallise below 600 K.", "cautions": ["Some of these results are doubtful; see the notes after them."], "at_300_k_w_per_m_k": 0.166, "along_x_y_and_z_at_300_k_w_per_m_k": [0.192, 0.134, 0.171], "by_temperature_w_per_m_k": {"100 K": 0.155, "150 K": 0.161, "200 K": 0.164, "250 K": 0.165, "300 K": 0.166, "400 K": 0.166, "500 K": 0.167, "600 K": 0.167}, "notes_on_the_results": {"cautions": ["In this cell, some interpolated modes away from Γ are imaginary, and are left out."]}}, "run_times": ["r²SCAN+rVV10 relaxation, perturbation theory and Allen–Feldman sums in our DFT code (100 atoms): 813 s on 16 vCPUs (AMD EPYC)."]}